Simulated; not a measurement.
{"formula": "C14H14ClN3O", "space_group": "P-1", "property": "band gap", "method": {"name": "HSE06, without phonons or spin–orbit coupling, but for the values that name the coupling", "program": "dft", "known_error": "In our tests on crystals of molecules or rare-gas atoms, HSE06's gap was 2 to 4.6 eV narrower than our G₀W₀'s and 3.8 narrower than one measured band gap, though 0.3 above one edge of absorption."}, "notes": ["Coordinates of k are in the reciprocal axes of the conventional cell."], "structure": {"cell": {"a": 7.628, "b": 8.016, "c": 10.443, "alpha": 84.29, "beta": 81.21, "gamma": 85.9}, "sites": [["C", "2i", 0.0152, 0.235, 0.0401], ["C", "2i", 0.0729, 0.1179, 0.1345], ["C", "2i", 0.1386, 0.3279, 0.9558], ["C", "2i", 0.1217, 0.6722, 0.2997], ["C", "2i", 0.1464, 0.4979, 0.2982], ["C", "2i", 0.1644, 0.7543, 0.4014], ["C", "2i", 0.213, 0.398, 0.399], ["C", "2i", 0.2316, 0.6549, 0.5007], ["C", "2i", 0.2527, 0.0957, 0.1448], ["C", "2i", 0.2541, 0.48, 0.5001], ["C", "2i", 0.3193, 0.3053, 0.9626], ["C", "2i", 0.3347, 0.5517, 0.6822], ["C", "2i", 0.375, 0.1886, 0.059], ["C", "2i", 0.4576, 0.3922, 0.8647], ["H", "2i", -0.0228, 0.0433, 0.1991], ["H", "2i", 0.0942, 0.4199, 0.8826], ["H", "2i", 0.1246, 0.7487, 0.9697], ["H", "2i", 0.0688, 0.746, 0.2201], ["H", "2i", 0.1142, 0.4373, 0.2171], ["H", "2i", 0.1449, 0.8892, 0.4036], ["H", "2i", 0.2319, 0.2628, 0.3982], ["H", "2i", 0.3004, 0.8139, 0.6392], ["H", "2i", 0.3014, 0.0049, 0.217], ["H", "2i", 0.3373, 0.2948, 0.6464], ["H", "2i", 0.3952, 0.6544, 0.8374], ["H", "2i", 0.4229, 0.9185, 0.8657], ["H", "2i", 0.4323, 0.5747, 0.089], ["H", "2i", 0.517, 0.3053, 0.7934], ["O", "2i", 0.4468, 0.8307, 0.9358], ["N", "2i", 0.2832, 0.6947, 0.6151], ["N", "2i", 0.3192, 0.4203, 0.6145], ["N", "2i", 0.3913, 0.5448, 0.7965], ["Cl", "2i", 0.3654, 0.0395, 0.693]], "relaxed_in": "r²SCAN+rVV10", "starting_structure": "a measured one from the Crystallography Open Database"}, "values": {"band_gap_eV": 4.48, "gap_type": "direct", "valence_top_at": "zone-boundary point k = (0.5, 0, 0.5)", "conduction_bottom_at": "zone-boundary point k = (0.5, 0, 0.5)", "least_direct_gap_eV": 4.48, "band_gap_with_spin_orbit_eV": 4.48}, "ground_state": {"method": "r²SCAN+rVV10", "program": "dft", "energy_above_hull_meV_per_atom": 167, "band_gap_eV": 3.7, "magnetic_order": "none"}, "notes_on_the_results": {"notes": ["The valence bands are as high at the zone-boundary point k = (0.5, 0, 0), to within 0.01 eV.", "Spin–orbit coupling doesn't change the gap in r²SCAN on this structure, and so is taken not to change HSE06's.", "The remaining notes are on the crystal's structure and ground state.", "Its volume ends 6% smaller than in the measured structure from which it began. The calculation leaves out thermal and zero-point expansion."]}, "run_times": {"this_property": ["HSE06 single point with band energies (66 atoms, 12 k-points, bands at 6 k-points): 26 s on 32 vCPUs (Intel Xeon).", "r²SCAN single point, 2 runs (66 atoms): 11 s (18 k-points) and 14 s (72 k-points) on 16 vCPUs.", "r²SCAN single point with band energies, 3 runs (66 atoms, 18 k-points): from 22 s (bands at 15 k-points) to 48 s (bands at 81 k-points) on 16 vCPUs (Intel Xeon), summing to 1.7 min.", "r²SCAN+SOC single point with band energies (66 atoms, 18 k-points, with a search for the band edges over many further k-points): 41 s on 16 vCPUs (Intel Xeon).", "Together these used 58 vCPU-minutes.", "Of these, the runs added for a study of the band edges with spin–orbit coupling (methods run: r²SCAN, r²SCAN+SOC) used 44 vCPU-minutes.", "A calculation may also rest on runs that weren't added for it."]}}